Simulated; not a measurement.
{"formula": "C6H8ClNO", "space_group": "P2_1/c", "property": "orbital make-up of the electronic states", "method": {"name": "r²SCAN+rVV10, with Löwdin's projections of the states", "program": "our DFT code", "known_error": "In our tests on 61 crystals, our DFT code and VASP agreed within 0.05 eV on a centre and 1 point on a share nine times in ten, but another choice of orbitals often changes a share by 10 to 60% of itself, and typically moves a centre by 0.1 eV, or by 0.3 for an early metal's d and 0.7 for a metal's p."}, "notes": ["Our DFT code projects the states on free atoms' orbitals, made orthogonal by Löwdin's method, and our own script averages over energy, so counts and shares are approximate.", "A shell's centre is the mean energy of the middle 80% of its filled states, over all its element's atoms, and its marks are the means around their 10% and 90% points. Its count includes its share of the bonds, so a formally empty shell has one too.", "What a shell has below the lowest energy that is counted, as in the 2s bands of N, O and F, is left out, so its count can be short.", "Energies are from the valence-band top, and states are counted down to −12 eV. A shell may have gaps between its marks, so its centre is a mean and needn't be a level. Weight in a distant band can pull a mark far out, and the centre too.", "The shares of the highest filled and the lowest empty state are means over any states that are degenerate with them. Those within 0.3 eV can differ, since a flatter band nearby can outweigh that state.", "The rest of the states lies in shells that aren't named, such as most elements' outer s, or in no orbital, as between the atoms.", "The remaining notes are on the crystal's structure and ground state.", "In a crystal of molecules, the gap in r²SCAN+rVV10 was typically 35 to 45% narrower than by G₀W₀ in our tests."], "structure": {"cell": {"a": 6.346, "b": 6.089, "c": 16.725, "beta": 90.04}, "sites": [["C", "4e", 0.1835, 0.0104, 0.2433], ["C", "4e", 0.1836, 0.0089, 0.3263], ["C", "4e", 0.2514, 0.1967, 0.2022], ["C", "4e", 0.2525, 0.1933, 0.367], ["C", "4e", 0.3169, 0.1174, 0.7441], ["C", "4e", 0.3181, 0.1193, 0.827], ["H", "4e", 0.1314, 0.6348, 0.8589], ["H", "4e", 0.1323, 0.6334, 0.7102], ["H", "4e", 0.1201, 0.2301, 0.9764], ["H", "4e", 0.2341, 0.0572, 0.0989], ["H", "4e", 0.2519, 0.0333, 0.477], ["H", "4e", 0.3695, 0.5235, 0.3605], ["H", "4e", 0.3674, 0.5262, 0.211], ["H", "4e", 0.3859, 0.2309, 0.9762], ["O", "4e", 0.256, 0.2049, 0.1213], ["N", "4e", 0.253, 0.1926, 0.4543], ["Cl", "4e", 0.2425, 0.793, 0.0191]], "relaxed_in": "r²SCAN+rVV10", "starting_structure": "a measured one from the Crystallography Open Database"}, "values": {"filled_shells": {"C 2p": {"electrons_per_atom": 2.8, "centre_eV": -4.81, "lower_mark_eV": -9.6, "upper_mark_eV": -0.7}, "H 1s": {"electrons_per_atom": 0.6, "centre_eV": -6.64, "lower_mark_eV": -9.7, "upper_mark_eV": -3.3}, "O 2p": {"electrons_per_atom": 4.7, "centre_eV": -4.79, "lower_mark_eV": -9.3, "upper_mark_eV": -1.1}, "N 2p": {"electrons_per_atom": 3.9, "centre_eV": -8.24, "lower_mark_eV": -9.6, "upper_mark_eV": -5.0}, "Cl 3p": {"electrons_per_atom": 5.7, "centre_eV": -1.6, "lower_mark_eV": -2.2, "upper_mark_eV": -1.3}}, "shares_within_0.3_eV_of_the_valence_band_top_percent": {"C 2p": 72, "O 2p": 23, "Cl 3p": 2, "H 1s": 1, "N 2p": 1, "the rest": 1}, "shares_within_0.3_eV_of_the_conduction_band_bottom_percent": {"C 2p": 89, "H 1s": 1, "O 2p": 1, "the rest": 8}, "shares_of_the_highest_filled_state_percent": {"C 2p": 67, "O 2p": 29, "Cl 3p": 1, "N 2p": 1, "H 1s": 1, "the rest": 1}, "shares_of_the_lowest_empty_state_percent": {"C 2p": 89, "H 1s": 1, "the rest": 9}}, "ground_state": {"method": "r²SCAN+rVV10", "program": "our DFT code", "energy_above_hull_meV_per_atom": 163, "magnetic_order": "none"}, "run_times": {"this_property": ["Our DFT code, r²SCAN+rVV10 single point with density of states (68 atoms, 48 k-points, 324-point k-mesh for the density of states): 2.3 min on 16 vCPUs (Intel Xeon)."]}}